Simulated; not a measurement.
{"formula": "SrCa5Pd6", "space_group": "Immm", "property": "electric field gradients and quadrupole couplings", "method": {"name": "r²SCAN", "program": "our DFT code", "known_error": "In our tests on 74 crystals, 83 quadrupole couplings of various elements lay typically 10% from the measured ones, and within 25% four times in five, though small ones can be far off."}, "notes": ["The gradients are for atoms at rest. Vzz is the tensor's principal value of largest size. A coupling is the size of eQVzz/h, for the isotope's tabulated quadrupole moment Q (Stone, IAEA, INDC(NDS)-0833, 2021). A site's number counts its element's sites in the structure's order."], "caution": "Some of these results are doubtful; see the notes after them.", "values": {"sites": {"Sr": {"Vzz_1e21_V_per_m2": -0.41, "asymmetry": 0.96, "isotope": "87Sr", "quadrupole_coupling_size_MHz": 3.03, "highest_NQR_line_MHz": 0.465}, "Ca1": {"Vzz_1e21_V_per_m2": 1.38, "asymmetry": 0.38, "Vzz_axis": "along b", "isotope": "43Ca", "quadrupole_coupling_size_MHz": 1.36, "highest_NQR_line_MHz": 0.287}, "Ca2": {"Vzz_1e21_V_per_m2": 0.33, "asymmetry": 0.27, "Vzz_axis": "along b", "isotope": "43Ca", "quadrupole_coupling_size_MHz": 0.327, "highest_NQR_line_MHz": 0.07}, "Ca3": {"Vzz_1e21_V_per_m2": 0.32, "asymmetry": 0.88, "Vzz_axis": "along a", "isotope": "43Ca", "quadrupole_coupling_size_MHz": 0.316, "highest_NQR_line_MHz": 0.062}, "Pd1": {"Vzz_1e21_V_per_m2": 1.85, "asymmetry": 0.51, "isotope": "105Pd", "quadrupole_coupling_size_MHz": 29.5, "highest_NQR_line_MHz": 8.46}, "Pd2": {"Vzz_1e21_V_per_m2": 1.31, "asymmetry": 0.41, "isotope": "105Pd", "quadrupole_coupling_size_MHz": 21.0, "highest_NQR_line_MHz": 6.11}}}, "structure": {"cell": {"a": 5.026, "b": 7.028, "c": 15.063}, "sites": [["Sr", "2a", 0, 0, 0], ["Ca", "2d", 0.5, 0, 0.5], ["Ca", "4i", 0, 0, 0.3311], ["Ca", "4j", 0.5, 0, 0.1652], ["Pd", "4h", 0, 0.2299, 0.5], ["Pd", "8l", 0, 0.2601, 0.1714]], "relaxed_in": "r²SCAN", "starting_structure": "a calculated one from the Alexandria database"}, "ground_state": {"method": "r²SCAN", "program": "our DFT code", "energy_above_hull_meV_per_atom": 30, "magnetic_order": "none"}, "notes_on_the_results": {"notes": ["The gradient at Pd1 and Pd2 is what is left of large parts that cancel. In our repeats of gradients over 0.3 × 10²¹ V/m² that passed our other checks, our DFT code's and VASP's sizes differed by over a quarter at 3 of 36 sites of Pd and 12 of 55 of Pt.", "At Sr, Pd1 and Pd2, a coarser mesh of k-points may change the gradient by up to a quarter, or by 0.04 × 10²¹ V/m² where it is small.", "Where the asymmetry is near 1, Vzz's sign and axis say little."]}, "run_times": {"this_property": ["Our DFT code, r²SCAN single point with electric field gradients (12 atoms, 960 k-points): 20 s on 16 vCPUs (AMD EPYC).", "Our DFT code, r²SCAN single point with electric field gradients (12 atoms, 320 k-points): 29 s on 4 vCPUs (AMD EPYC).", "Together these used 7.3 vCPU-minutes."]}}